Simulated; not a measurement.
{"formula": "CsSrTaS4", "space_group": "P2_1/m", "property": "Bader charges", "method": {"name": "r²SCAN+rVV10, with Bader's analysis of the density", "program": "our DFT code", "known_error": "In our tests on over 100 crystals, our DFT code's and VASP's mean charges of an element differed by 0.01 e in the median, and by about 0.3 e at most, in perchlorates, where our DFT code's match a calculation with all the electrons."}, "notes": ["A Bader charge is not an oxidation state: in a salt it's usually smaller, and in an alloy it also counts how the atoms share the space.", "Our own script averages the atoms' charges, and gives any maximum of the density on a bond between two like atoms of a non-metal or metalloid to those atoms.", "The values leave out spin–orbit coupling.", "The remaining notes are on the crystal's structure and ground state.", "The gap in r²SCAN+rVV10 is typically 20 to 30% too narrow, by our tests."], "values": {"mean_charges_e": {"Cs": 0.84, "Sr": 1.57, "Ta": 2.04, "S": -1.11}, "mean_basin_volumes_Å3": {"Cs": 39.0, "Sr": 19.4, "Ta": 14.2, "S": 35.6}}, "structure": {"cell": {"a": 6.946, "b": 6.957, "c": 9.456, "beta": 108.3}, "sites": [["Cs", "2e", 0.2199, 0.25, 0.4344], ["Sr", "2e", 0.2697, 0.25, 0.9524], ["Ta", "2e", 0.7094, 0.25, 0.823], ["S", "2e", 0.9052, 0.25, 0.0643], ["S", "2e", 0.9062, 0.25, 0.6713], ["S", "4f", 0.5038, 0.006, 0.2172]], "relaxed_in": "r²SCAN+rVV10", "starting_structure": "a calculated one from the Alexandria database"}, "ground_state": {"method": "r²SCAN+rVV10", "program": "our DFT code", "energy_above_hull_meV_per_atom": 0, "magnetic_order": "none"}, "run_times": {"this_property": ["Our DFT code, r²SCAN+rVV10 single point with Bader charges (14 atoms, 90 k-points): 15 s on 16 vCPUs (Intel Xeon)."]}}